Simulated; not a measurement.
{"formula": "Tl2TcF7", "space_group": "C2/c", "property": "relaxed structure and formation energy", "method": {"name": "r²SCAN", "program": "our DFT code", "known_error": "On oxides and halides in our tests, it missed measured formation enthalpies by 0.07 eV per atom and volumes by 1% on average. Its competing phases and elements may have used any of our builds. Put on one zero, their energies agreed within 0.13 meV per atom in nine of ten, but about one magnetic run in fifty ended in another state."}, "notes": ["The values with spin–orbit coupling rest on a further run, with no atom moved and the spins started along c. All the others leave it out. In our tests on six compounds, our DFT code and VASP differed by 0.01 eV per atom on average in the coupling's effect on the formation energy.", "The hull is built from a list of measured and predicted phases of these elements, in the same method. Most of those were relaxed by a learned potential and then loosely by DFT, which in a few left the potential's cell as it was.", "In our tests the cohesive energies of 22 transition metals missed by 0.4 eV per atom on average, and a compound carries its elements' errors in proportion.", "Without spin–orbit coupling, which lowers free atoms of Tl, Pb, Bi and Po, the cohesive energy is too high.", "The density takes Tc's mass number as 98.", "A label such as F1 counts that element's sites, in the structure's order.", "The formation energy is relative to hcp Tl, hcp Tc and F₂ molecules.", "Our list of phases has no other structure of this formula, so none was compared.", "Technetium has no stable isotope, so this crystal is radioactive.", "Its gap is called direct or indirect in the zone of the magnetic cell, which is twice as large as the crystal's primitive cell and folds its bands.", "r²SCAN can choose the wrong magnetic order, or give one to a crystal that really has none."], "caution": "Some of these results are doubtful; see the notes after them.", "values": {"formation_energy_eV_per_atom": -2.231, "energy_above_hull_meV_per_atom": 50, "cohesive_energy_eV_per_atom": 3.89, "band_gap_eV": 2.1, "gap_is_direct": true, "least_direct_gap_eV": 2.1, "density_g_per_cm3": 6.54, "volume_Å3_per_atom": 16.24, "magnetic_order": "antiferromagnetic", "kind_of_order_is_decided_in_this_method": false, "net_moment_μB_per_formula_unit": 0.0, "formation_energy_with_spin_orbit_eV_per_atom": -2.19, "band_gap_with_spin_orbit_eV": 2.05, "dimensions_of_bonding": 3, "is_polar": false, "nearest_neighbours_Å": {"Tc–F": 1.92, "Tl–F": 2.7}, "neighbours": {"Tl": "9 F at 2.70 to 3.15 Å [1 more F at 3.33 Å]", "Tc": "7 F at 1.92 to 1.96 Å [TcF₇ pentagonal bipyramid]", "F1": "1 Tc at 1.94 Å and 2 Tl at 2.70 Å", "F2": "1 Tc at 1.96 Å and 3 Tl (1 at 2.87, 1 at 2.96 and 1 at 3.01 Å)", "F3": "1 Tc at 1.93 Å and 3 Tl (1 at 3.03, 1 at 3.11 and 1 at 3.15 Å)", "F4": "1 Tc at 1.92 Å and 2 Tl at 2.80 and 2.83 Å"}, "shortest_distances_of_other_pairs_Å": {"Tl–Tc": 3.79, "Tl–Tl": 3.92}, "lowest_mixture_of_other_formulas": [{"formula": "Tl2TcF6", "space_group": "P-3m1", "share_of_atoms": 0.6, "formation_energy_eV_per_atom": -2.334, "structure_is_from": "OQMD"}, {"formula": "TlTcF6", "space_group": "R-3m", "share_of_atoms": 0.267, "formation_energy_eV_per_atom": -2.299, "structure_is_by_analogy": true}, {"formula": "TlF3", "space_group": "Pnma", "share_of_atoms": 0.133, "formation_energy_eV_per_atom": -2.006, "structure_is_from": "the Materials Project"}], "energy_above_that_mixture_meV_per_atom": 50}, "structure": {"cell": {"a": 14.287, "b": 6.314, "c": 10.054, "beta": 134.25}, "sites": [["Tl", "8f", 0.161, 0.1911, 0.2432], ["Tc", "4e", 0, 0.711, 0.25], ["F", "4e", 0, 0.4032, 0.25], ["F", "8f", 0.0821, 0.0376, 0.9088], ["F", "8f", 0.0889, 0.2945, 0.6688], ["F", "8f", 0.1604, 0.3802, 0.9907]], "relaxed_in": "r²SCAN", "before_relaxation": {"source": "a calculated one from the Alexandria database", "space_group": "C2/c", "cell": {"a": 14.287, "b": 6.604, "c": 10.155, "beta": 131.58}, "sites": [["Tl", "8f", 0.1581, 0.1668, 0.2398], ["Tc", "4e", 0, 0.6991, 0.25], ["F", "4e", 0, 0.4, 0.25], ["F", "8f", 0.0743, 0.0552, 0.9029], ["F", "8f", 0.1058, 0.2996, 0.6917], ["F", "8f", 0.1452, 0.3894, 0.9871]]}}, "notes_on_the_results": {"notes": ["DFT reaches this structure both by itself and after a learned potential has taken the relaxation's first steps. No distortion of lower symmetry was looked for, except any that an order of spins or orbitals brings, so the crystal may be unstable against one.", "The lowest orders that were compared lie within 1 meV per magnetic atom of each other, so in this method the crystal would order only below about 10 K, if at all, unless other pairs of spins couple more strongly.", "Through its 9 F, Tl shares faces with 2 Tl and 2 Tc, edges with 2 Tl, and corners with 4 Tl and 3 Tc. Through its 7 F, Tc shares faces with 4 Tl, and corners with 6 Tl.", "The magnetic order is undecided, since the lowest states are too close to rank with confidence.", "The gap depends on the order: in r²SCAN and on the same k-points, another state, with a net moment of 2.0 μB per formula unit, has a gap that is 0.14 eV narrower.", "Without a U, the gap in r²SCAN of a compound with moments on an open d shell can be several times too narrow."]}, "run_times": {"relaxation_and_ground_state": ["The learned potential PET-MAD, first guess at the structure, which DFT may not use (20 atoms): 25 s on 4 vCPUs (Intel Xeon).", "Our DFT code, r²SCAN single point, 7 runs (20 atoms): from 16 s (36 k-points, light settings) to 31 s (36 k-points, spin-polarised, light settings) on 4 vCPUs (Intel Xeon), summing to 2.8 min.", "Our DFT code, r²SCAN single point, 7 runs (40 atoms, spin-polarised, light settings): from 11 s (18 k-points) to 16 s (16 k-points) on 16 vCPUs (Intel Xeon), summing to 92 s.", "Our DFT code, r²SCAN relaxation, 5 runs (spin-polarised): from 20 s (20 atoms, 36 k-points, 9 steps) to 2.1 min (40 atoms, 72 k-points, 2 steps) on 16 vCPUs (Intel Xeon), summing to 3.6 min.", "Our DFT code, r²SCAN single point with band energies, 3 runs (40 atoms, spin-polarised): from 31 s (12 k-points, bands at 13 k-points) to 2.5 min (72 k-points, bands at 30 k-points) on 16 vCPUs (Intel Xeon), summing to 5.4 min.", "Our DFT code, r²SCAN+SOC single point with band energies (40 atoms, 12 k-points, bands at 13 k-points): 85 s on 16 vCPUs (Intel Xeon).", "Together these used 3.4 vCPU-hours."]}}